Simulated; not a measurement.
{"formula": "MgHfV2O6", "space_group": "P1", "property": "refractive index and optical absorption", "method": {"name": "r²SCAN+U by independent particles, moved to HSE06's gap, without excitons, local fields, phonons or spin–orbit coupling", "program": "dft", "known_error": "We have no test on magnets, and in our tests on 54 other crystals with direct gaps over 1.2 eV, it missed the refractive index measured below the gap by 3% on average."}, "notes": ["The onsets share the error of HSE06's gap. In our tests on seven magnetic oxides of Ti or V, HSE06's gap was 0.9 to 2.2 eV wider than the measured one.", "The remaining notes are on the crystal's structure and ground state.", "In our tests on oxides, the gap in r²SCAN with a U missed measured ones by 0.5 eV on average, and was about as often too wide as too narrow.", "r²SCAN+U can choose the wrong magnetic order, or give one to a crystal that really has none.", "With a U, an order of the d orbitals can distort a crystal far more than it really does."], "caution": "Some of these results are doubtful; see the notes after them.", "values": {"refractive_index_at_long_wavelengths": 2.09, "electronic_permittivity": 4.38, "refractive_index_at_589_nm": 2.17, "refractive_index_at_589_nm_by_polarisation": {"at 25° from c": 2.13, "at 62° from b": 2.16, "at 26° from a": 2.21}, "birefringence_at_long_wavelengths": 0.071, "birefringence_at_589_nm": 0.085, "abbe_number": 15, "onset_of_direct_absorption_at_1_per_μm_eV": 2.98, "onset_above_band_gap_eV": 0.03, "onset_of_direct_absorption_at_10_per_μm_eV": 3.04, "direct_absorption_at_589_nm_per_μm": 0, "efficiency_of_an_ideal_solar_cell_0.5_μm_thick_by_direct_absorption_percent": 4.3}, "structure": {"cell": {"a": 5.138, "b": 5.165, "c": 5.505, "alpha": 91.07, "beta": 117.34, "gamma": 119.18}, "sites": [["Mg", "1a", 0, 0, 0], ["Hf", "1a", 0.0029, 0.501, 0.502], ["V", "1a", 0.584, 0.7991, 0.3756], ["V", "1a", 0.588, 0.2972, 0.8835], ["O", "1a", 0.0797, 0.4077, 0.1697], ["O", "1a", 0.1021, 0.1965, 0.6793], ["O", "1a", 0.4861, 0.9104, 0.6745], ["O", "1a", 0.4913, 0.0842, 0.185], ["O", "1a", 0.7654, 0.5913, 0.6681], ["O", "1a", 0.7646, 0.6843, 0.176]], "relaxed_in": "r²SCAN+U (U = 1 eV on V)", "starting_structure": "a calculated one from the Alexandria database"}, "ground_state": {"method": "r²SCAN+U", "program": "dft", "energy_above_hull_meV_per_atom": 71, "magnetic_order": "antiferromagnetic"}, "notes_on_the_results": {"notes": ["Every transition is moved up by 1.51 eV, which makes the least direct gap 2.98 eV, as in HSE06. The band gap in HSE06 is 2.94 eV, and without phonons nothing is absorbed between the two.", "The transition across r²SCAN+U's least direct gap is weak: its Kane energy 2|p|²/m is 0.03 eV, as a mean over polarisations. No transition at that point up to 3.0 eV higher has a mean Kane energy of 1 eV. But absorption is strong just above that gap, so the transition across the least direct gap doesn't describe the edge.", "The polarisations' onsets lie close together: their spread, from where one reaches 1 per μm to where all do, is 0.03 eV.", "Up to 10 eV, the mean ε₂, smoothed, has peaks of 1.7 at 3.3 eV, 2.6 at 5.7 eV and 5.3 at 9.5 eV.", "Sunlight (AM1.5G) offers 2.2 mA/cm² above the band gap of 2.94 eV, of which a film 500 nm thick on a mirror, with no reflection at its front, absorbs 1.8. With only the radiative loss of a perfect absorber with that gap, a film's efficiency would be 4.3%. That is as uncertain as the absorption near the edge.", "The shift exceeds the gap that it corrects, so the strength of the absorption near the edge is uncertain. Where that absorption is strong, the index is uncertain too, even at long wavelengths. In a magnet one shift for all transitions is crude, and those within an ion's own shell, which colour many such crystals, are missing.", "The remaining notes are on the crystal's structure and ground state.", "The crystal's relaxation began in space group R3 with 10 atoms in the primitive cell, and didn't keep that symmetry.", "Against the structure on which the magnetic orders were first compared, the lowest one's relaxation strains the crystal by up to 1.3% and shifts atoms by up to 0.05 Å."]}, "run_times": {"this_property": ["HSE06 single point with band energies (20 atoms, 32 k-points, bands at 3 k-points, spin-polarised): 2.8 min on 16 vCPUs (AMD EPYC).", "r²SCAN+U single point with independent-particle optics, 2 runs (20 atoms, 256 k-points, spin-polarised): 4.7 min (1 k-point for the optics, 55 empty bands) and 26 min (82 empty bands) on 16 vCPUs (AMD EPYC).", "Together these used 8.9 vCPU-hours."]}}